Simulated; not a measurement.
{"formula": "La21Fe8C12Sb7", "space_group": "Fm-3m", "property": "plasma frequency and Fermi velocity", "method": {"name": "r²SCAN", "program": "The DFT code and BoltzTraP2 26.3.1", "known_error": "In our tests on 28 metals, its plasma frequencies missed the measured ones by 13% in the median and were mostly too high, most of all in the magnets Fe and FeSn, at 1.7 and 2.6 times the measured."}, "notes": ["BoltzTraP2 interpolated the bands from 189 irreducible k-points. The sums over the Fermi surface are at 300 K, without spin–orbit coupling, averaged over magnetic domains. The plasma frequency is Drude's, unscreened. All electrons are taken to have one mean free path λ, which isn't calculated. Correlations that make electrons heavier are left out.", "These are the figures of the magnetic order that is given, and can change much with that order.", "The remaining notes are on the crystal's structure and ground state.", "r²SCAN puts the magnetic metals Cr, Fe and Co too low in energy beside many of their compounds, so one that has been made can seem unstable, most of all where that element is among its competing phases.", "r²SCAN can give a metal moments that are too large, or that the real one lacks, and can choose the wrong order."], "caution": "The crystal's structure or ground state is in some doubt; see the notes after the results.", "structure": {"cell": {"a": 16.534}, "sites": [["La", "4a", 0, 0, 0], ["La", "32f", 0.367, 0.367, 0.367], ["La", "48h", 0, 0.1722, 0.1722], ["Fe", "32f", 0.1953, 0.1953, 0.1953], ["C", "48g", 0.1096, 0.25, 0.25], ["Sb", "4b", 0.5, 0.5, 0.5], ["Sb", "24e", 0.2724, 0, 0]], "relaxed_in": "r²SCAN", "starting_structure": "a measured one from the Crystallography Open Database"}, "values": {"plasma_frequency_eV": 0.7, "rms_fermi_velocity_1e5_m_per_s": 1.04, "resistivity_times_mean_free_path_1e-16_ohm_m2": 117}, "ground_state": {"method": "r²SCAN", "program": "dft", "energy_above_hull_meV_per_atom": 30, "magnetic_order": "antiferromagnetic"}, "notes_on_the_results": {"notes": ["On their own k-mesh, these sums have 0.41 states per eV and atom at the Fermi level.", "The remaining notes are on the crystal's structure and ground state.", "In its magnetic order, a distortion shifts atoms by up to 0.02 Å, which is averaged out in the structure that is given."]}, "run_times": {"this_property": ["r²SCAN single point with band energies, 18 runs (96 atoms, 54 k-points, spin-polarised): from 8.8 min (bands at 9 k-points) to 46 min (bands at 108 k-points) on 16 vCPUs (AMD EPYC), summing to 9.6 h.", "BoltzTraP2, band interpolation and Boltzmann transport, 5 runs (96 atoms): from 4 s (62 bands, 9 irreducible k-points) to 6 s (64 bands, 189 irreducible k-points) on 4 vCPUs (Intel Xeon), summing to 22 s.", "Together these used 153 vCPU-hours."]}}